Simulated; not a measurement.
{"formula": "C32H30N4O4", "space_group": "P-1", "property": "band gap", "method": {"name": "HSE06, without phonons or spin–orbit coupling, but for the values that name the coupling", "program": "dft", "known_error": "In our tests on crystals of molecules or rare-gas atoms, HSE06's gap was 2 to 4.6 eV narrower than our G₀W₀'s and 3.8 narrower than one measured band gap, though 0.3 above one edge of absorption."}, "notes": ["Coordinates of k are in the reciprocal axes of the conventional cell."], "values": {"band_gap_eV": 4.71, "gap_type": "indirect, but nearly direct", "valence_top_at": "zone-boundary point k = (0.5, 0, −0.5)", "conduction_bottom_at": "Γ", "least_direct_gap_eV": 4.73, "least_direct_gap_at": "zone-boundary point k = (0.5, 0, 0)", "band_gap_with_spin_orbit_eV": 4.71}, "structure": {"cell": {"a": 8.002, "b": 8.772, "c": 10.7, "alpha": 93.46, "beta": 108.55, "gamma": 109.18}, "sites": [["C", "2i", 0.0058, 0.1206, 0.205], ["C", "2i", 0.0283, 0.0454, 0.8019], ["C", "2i", 0.0444, 0.569, 0.8941], ["C", "2i", 0.0704, 0.5958, 0.1262], ["C", "2i", 0.0918, 0.6377, 0.7768], ["C", "2i", 0.1148, 0.6641, 0.0217], ["C", "2i", 0.1376, 0.8232, 0.7931], ["C", "2i", 0.2042, 0.1498, 0.8053], ["C", "2i", 0.2546, 0.5932, 0.7611], ["C", "2i", 0.3377, 0.0826, 0.8025], ["C", "2i", 0.3532, 0.852, 0.4834], ["C", "2i", 0.3566, 0.4732, 0.6183], ["C", "2i", 0.4233, 0.6255, 0.8681], ["C", "2i", 0.4379, 0.4223, 0.1535], ["C", "2i", 0.4573, 0.0943, 0.4031], ["C", "2i", 0.4721, 0.501, 0.2811], ["H", "2i", 0.0273, 0.4639, 0.4111], ["H", "2i", 0.0817, 0.9084, 0.1987], ["H", "2i", 0.1273, 0.6711, 0.2249], ["H", "2i", 0.1418, 0.2067, 0.2104], ["H", "2i", 0.2039, 0.7929, 0.0401], ["H", "2i", 0.2364, 0.2804, 0.809], ["H", "2i", 0.2545, 0.8923, 0.5158], ["H", "2i", 0.2924, 0.7188, 0.4525], ["H", "2i", 0.3227, 0.4131, 0.5169], ["H", "2i", 0.3048, 0.399, 0.0722], ["H", "2i", 0.3671, 0.5397, 0.3023], ["H", "2i", 0.3613, 0.1411, 0.4334], ["H", "2i", 0.4448, 0.6873, 0.9658], ["H", "2i", 0.475, 0.1589, 0.8015], ["H", "2i", 0.4748, 0.1387, 0.3132], ["O", "2i", 0.0716, 0.4368, 0.3407], ["O", "2i", 0.3743, 0.9194, 0.3687], ["N", "2i", 0.2222, 0.5198, 0.6387], ["N", "2i", 0.3068, 0.9223, 0.7977]], "relaxed_in": "r²SCAN+rVV10", "starting_structure": "a measured one from the Crystallography Open Database"}, "ground_state": {"method": "r²SCAN+rVV10", "program": "dft", "energy_above_hull_meV_per_atom": 224, "band_gap_eV": 3.53, "magnetic_order": "none"}, "notes_on_the_results": {"notes": ["Spin–orbit coupling doesn't change the gap in r²SCAN on this structure, and so is taken not to change HSE06's."]}, "run_times": {"this_property": ["HSE06 single point with band energies (70 atoms, 12 k-points, bands at 7 k-points): 38 s on 32 vCPUs (Intel Xeon).", "r²SCAN single point, 2 runs (70 atoms): 18 s (18 k-points) and 19 s (75 k-points) on 16 vCPUs.", "r²SCAN single point with band energies, 2 runs (70 atoms, 18 k-points): 22 s (bands at 52 k-points) and 23 s (bands at 95 k-points) on 16 vCPUs (AMD EPYC).", "r²SCAN+SOC single point with band energies (70 atoms, 18 k-points, with a search for the band edges over many further k-points): 61 s on 16 vCPUs (Intel Xeon).", "Together these used 58 vCPU-minutes.", "Of these, the runs added for a study of the band edges with spin–orbit coupling (methods run: r²SCAN, r²SCAN+SOC) used 38 vCPU-minutes.", "A calculation may also rest on runs that weren't added for it."]}}